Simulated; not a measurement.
{"formula": "Ba3Zn6Si4TeO20", "space_group": "C2/m", "property": "lattice thermal conductivity", "of": {"temperature_K": 300}, "method": {"name": "harmonic phonons by finite displacements in r²SCAN", "program": "Our DFT code for the forces and phonopy 4.13 for the interpolation, with our own scripts for the force constants and sums", "known_error": "In our tests of r²SCAN, 11 of 136 crystals with a measured structure had an imaginary mode, and in 7 crystals whose lowest mode was at 20i to 73i cm⁻¹, VASP's lay within 9 cm⁻¹ of it."}, "notes": ["Wavevectors q are in the reciprocal axes of the conventional cell.", "The values leave out spin–orbit coupling.", "The remaining notes are on the crystal's structure and ground state.", "The gap in r²SCAN is typically 20 to 30% too narrow, by our tests."], "structure": {"cell": {"a": 15.968, "b": 11.499, "c": 5.139, "beta": 107.24}, "sites": [["Ba", "2a", 0, 0, 0], ["Ba", "4i", 0.2873, 0, 0.2514], ["Zn", "4h", 0, 0.3444, 0.5], ["Zn", "8j", 0.1435, 0.2798, 0.1717], ["Si", "8j", 0.1498, 0.131, 0.6575], ["Te", "2b", 0, 0.5, 0], ["O", "4i", 0.1101, 0, 0.5346], ["O", "4i", 0.4298, 0, 0.633], ["O", "8j", 0.0707, 0.3818, 0.8931], ["O", "8j", 0.09, 0.2258, 0.4488], ["O", "8j", 0.141, 0.1362, 0.9639], ["O", "8j", 0.2493, 0.3657, 0.3406]], "relaxed_in": "r²SCAN", "starting_structure": "a calculated one from the Materials Project"}, "values": {"conductivity_W_per_m_K": null}, "ground_state": {"method": "r²SCAN", "program": "our DFT code", "energy_above_hull_meV_per_atom": 0, "magnetic_order": "none"}, "notes_on_the_results": {"notes": ["No conductivity was calculated, since the Boltzmann equation needs every phonon to be real.", "There are imaginary modes at 1 of the 7 wavevectors that were calculated. The lowest calculated mode is 19i cm⁻¹ at q = (4/5, 0, 1/5). It has 49% of its kinetic energy on Ba, 33% on O and 12% on Zn. So the crystal would probably distort at 0 K, unless zero-point motion prevents it. Heat can make such a structure stable, which harmonic phonons can't show."]}, "run_times": {"this_property": ["Our DFT code, r²SCAN single point, 280 runs: from 14 s (34 atoms, 50 k-points) to 3.3 min (170 atoms, 10 k-points) on 16 vCPUs, summing to 4.3 h.", "Our DFT code, r²SCAN DFPT permittivity and Born charges with their ground state (34 atoms, 24 k-points, further k-points of its own for the field's response): 42 s on 16 vCPUs (AMD EPYC).", "phonopy, phonon spectrum and thermal properties from given force constants (34 atoms): 12 s on 4 vCPUs (AMD EPYC).", "phonopy, phonon density of states from given force constants (34 atoms): 5 s on 4 vCPUs (AMD EPYC).", "Together these used 69 vCPU-hours."]}}